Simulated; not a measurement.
{"series": "Core levels after adsorption of BH3 on hydroxylated SiO₂", "what_changes": "its form and face", "about": "These values are gathered from the members' own records, and the series may have further members that aren't given here. A pair of members is compared in the methods that have both. The methods disagree on it if two put it in opposite orders, each by more than any stated margin, and it's otherwise too close to tell if one is within that margin. Signs are counted likewise. A percentage is null where the mean size is within the margin. Agreement between methods doesn't show that they're right.", "quantities": [{"quantity": "B 1s binding energy from the clean face's vacuum level, in eV", "methods_and_checks": ["Plane-wave PAW DFT in VASP 6.6.1, as the difference of total energies with and without a core hole, corrected on a surface for the hole's periodic images. Each functional takes the same structure, which r²SCAN+rVV10 in our DFT code relaxed, mostly from a learned potential's proposal. Each element's binding energies are tied to one measured line, so the functionals' agreement on their size shows little, and it's their changes between members that test them. The runs have a frozen core, and on our test molecules r²SCAN's 2p shifts of Al, Si, P and S were on average 6 to 7% larger than all-electron PySCF's, by up to 0.6 eV, and some metals' were off by as large a share or more. A small shift whose initial- and final-state parts nearly cancel can be off by a larger one. A member with unlike atoms of an element gives the sort that its note names. Unless the quantity names an element, that atom can be of another element from one member to the next, as the one that binds comes first. Outside metals each face has its own zero, its vacuum level, so a change of binding energy between faces includes that of their potentials, and spectra wouldn't show it as it stands. Members can differ in their site and coverage, and their own records have the known errors."], "members": [{"member": "α-quartz SiO₂(0001) with 9.7 geminal silanols per nm²", "note": "1s of B in BH3, bonded to 3 H, and to O of the surface; its sort is unchecked against measurements", "r²SCAN": 194.67, "HSE06": 194.52, "PBEsol": 194.83}, {"member": "α-cristobalite SiO₂(101) with 4.9 single silanols per nm²", "note": "1s of B in BH3, bonded to 3 H, and to O of the surface; its sort is unchecked against measurements", "r²SCAN": 194.9, "HSE06": 194.76, "PBEsol": 195.07}, {"member": "amorphous SiO₂ with 4.1 OH per nm²", "note": "1s of B in BH3, bonded to 3 H, and to O of the surface; its sort is unchecked against measurements", "r²SCAN": 194.61, "HSE06": 194.46, "PBEsol": 194.77}], "agreement": {"margin": 0.1, "all methods": {"on_each_member's_sign": {"agree": 3, "disagree": 0}, "on_each_pair's_order": {"agree": 2, "disagree": 0, "too_close_to_tell": 1}}, "HSE06 against r²SCAN": {"on_each_member's_sign": {"agree": 3, "disagree": 0}, "on_each_pair's_order": {"agree": 2, "disagree": 0, "too_close_to_tell": 1}, "mean_difference": -0.147, "mean_absolute_difference_as_percent_of_the_mean_size": 0.1, "mean_absolute_difference_in_changes_between_members_as_percent_of_their_mean_size": 3.4}, "PBEsol against r²SCAN": {"on_each_member's_sign": {"agree": 3, "disagree": 0}, "on_each_pair's_order": {"agree": 2, "disagree": 0, "too_close_to_tell": 1}, "mean_difference": 0.163, "mean_absolute_difference_as_percent_of_the_mean_size": 0.1, "mean_absolute_difference_in_changes_between_members_as_percent_of_their_mean_size": 3.4}}}, {"quantity": "shift from free BH3's B bonded to 3 H, in eV", "methods_and_checks": ["Plane-wave PAW DFT in VASP 6.6.1, as the difference of total energies with and without a core hole, corrected on a surface for the hole's periodic images. Each functional takes the same structure, which r²SCAN+rVV10 in our DFT code relaxed, mostly from a learned potential's proposal. Each element's binding energies are tied to one measured line, so the functionals' agreement on their size shows little, and it's their changes between members that test them. The runs have a frozen core, and on our test molecules r²SCAN's 2p shifts of Al, Si, P and S were on average 6 to 7% larger than all-electron PySCF's, by up to 0.6 eV, and some metals' were off by as large a share or more. A small shift whose initial- and final-state parts nearly cancel can be off by a larger one. A member with unlike atoms of an element gives the sort that its note names. Unless the quantity names an element, that atom can be of another element from one member to the next, as the one that binds comes first. Outside metals each face has its own zero, its vacuum level, so a change of binding energy between faces includes that of their potentials, and spectra wouldn't show it as it stands. Members can differ in their site and coverage, and their own records have the known errors."], "members": [{"member": "α-quartz SiO₂(0001) with 9.7 geminal silanols per nm²", "note": "1s of B in BH3, bonded to 3 H, and to O of the surface; counted from free BH3's B bonded to 3 H; its sort is unchecked against measurements", "r²SCAN": -3.17, "HSE06": -3.17, "PBEsol": -3.35}, {"member": "α-cristobalite SiO₂(101) with 4.9 single silanols per nm²", "note": "1s of B in BH3, bonded to 3 H, and to O of the surface; counted from free BH3's B bonded to 3 H; its sort is unchecked against measurements", "r²SCAN": -2.94, "HSE06": -2.92, "PBEsol": -3.12}, {"member": "amorphous SiO₂ with 4.1 OH per nm²", "note": "1s of B in BH3, bonded to 3 H, and to O of the surface; counted from free BH3's B bonded to 3 H; its sort is unchecked against measurements", "r²SCAN": -3.23, "HSE06": -3.22, "PBEsol": -3.42}], "agreement": {"margin": 0.1, "all methods": {"on_each_member's_sign": {"agree": 3, "disagree": 0}, "on_each_pair's_order": {"agree": 2, "disagree": 0, "too_close_to_tell": 1}}, "HSE06 against r²SCAN": {"on_each_member's_sign": {"agree": 3, "disagree": 0}, "on_each_pair's_order": {"agree": 2, "disagree": 0, "too_close_to_tell": 1}, "mean_difference": 0.01, "mean_absolute_difference_as_percent_of_the_mean_size": 0.3, "mean_absolute_difference_in_changes_between_members_as_percent_of_their_mean_size": 6.9}, "PBEsol against r²SCAN": {"on_each_member's_sign": {"agree": 3, "disagree": 0}, "on_each_pair's_order": {"agree": 2, "disagree": 0, "too_close_to_tell": 1}, "mean_difference": -0.183, "mean_absolute_difference_as_percent_of_the_mean_size": 5.9, "mean_absolute_difference_in_changes_between_members_as_percent_of_their_mean_size": 3.4}}}, {"quantity": "shift from the substrate's own line, of a surface atom that the species has changed, in eV", "methods_and_checks": ["Plane-wave PAW DFT in VASP 6.6.1, as the difference of total energies with and without a core hole, corrected on a surface for the hole's periodic images. Each functional takes the same structure, which r²SCAN+rVV10 in our DFT code relaxed, mostly from a learned potential's proposal. Each element's binding energies are tied to one measured line, so the functionals' agreement on their size shows little, and it's their changes between members that test them. The runs have a frozen core, and on our test molecules r²SCAN's 2p shifts of Al, Si, P and S were on average 6 to 7% larger than all-electron PySCF's, by up to 0.6 eV, and some metals' were off by as large a share or more. A small shift whose initial- and final-state parts nearly cancel can be off by a larger one. A member with unlike atoms of an element gives the sort that its note names. Unless the quantity names an element, that atom can be of another element from one member to the next, as the one that binds comes first. Outside metals each face has its own zero, its vacuum level, so a change of binding energy between faces includes that of their potentials, and spectra wouldn't show it as it stands. Members can differ in their site and coverage, and their own records have the known errors."], "members": [{"member": "α-quartz SiO₂(0001) with 9.7 geminal silanols per nm²", "note": "1s of surface O bonded to H and Si, and to B of the species; its sort is unchecked against measurements", "r²SCAN": 1.18, "HSE06": 1.19, "PBEsol": 1.18}, {"member": "α-cristobalite SiO₂(101) with 4.9 single silanols per nm²", "note": "1s of surface O bonded to H and Si, and to B of the species; its sort is unchecked against measurements", "r²SCAN": 1.89, "HSE06": 1.91, "PBEsol": 1.89}, {"member": "amorphous SiO₂ with 4.1 OH per nm²", "note": "1s of surface O bonded to H and Si, and to B of the species; its sort is unchecked against measurements", "r²SCAN": 0.92, "HSE06": 0.96, "PBEsol": 0.98}], "agreement": {"margin": 0.1, "all methods": {"on_each_member's_sign": {"agree": 3, "disagree": 0}, "on_each_pair's_order": {"agree": 3, "disagree": 0}}, "HSE06 against r²SCAN": {"on_each_member's_sign": {"agree": 3, "disagree": 0}, "on_each_pair's_order": {"agree": 3, "disagree": 0}, "mean_difference": 0.0233, "mean_absolute_difference_as_percent_of_the_mean_size": 1.8, "mean_absolute_difference_in_changes_between_members_as_percent_of_their_mean_size": 3.1}, "PBEsol against r²SCAN": {"on_each_member's_sign": {"agree": 3, "disagree": 0}, "on_each_pair's_order": {"agree": 3, "disagree": 0}, "mean_difference": 0.02, "mean_absolute_difference_as_percent_of_the_mean_size": 1.5, "mean_absolute_difference_in_changes_between_members_as_percent_of_their_mean_size": 6.2}}}]}